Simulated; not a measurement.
{"material": "amorphous La₀.₈Mg₀.₂O₁.₄ on GaN", "family": "amorphous insulators on GaN and silicon carbide", "design": {"channel": "GaN", "host": "La", "guest": "Mg", "share": 0.2, "nitrogen": 0}, "what": "one periodic stack of amorphous La₀.₈Mg₀.₂O₁.₄ and GaN(0001), with two interfaces", "formula": "Ga120La32Mg8H18N120O65", "method": "Quenched from the melt with the learned potential PET-MAD, and partly relaxed in r²SCAN with the channel's inner planes held. The barriers use this stack's line-up, HSE06 edges for the channel, and dielectric-dependent PBE0 edges for the vibrating glass. The channel is two mirrored halves, whose backs are capped with hydrogen and face each other across a gap.", "check_against_measurements": {"summary": "Barriers for holes were compared with 18 photoemission values from three groups, mostly of simple oxides on GaN. A change of insulator within one group's values was 0.63 eV off, against 1.03 eV for predicting no change, but among the metal oxides alone it was hardly better than predicting no change. Barriers for electrons failed the same check (1.6 eV off, no better than no change), and oxynitrides, the interface's own dipole and the other properties are unchecked.", "properties": {"barrier for holes": {"bar": "missed, with an error in a change of 0.63 eV, where 0.5 was allowed and predicting no change gives 1.03", "least_change_taken_as_resolved": "0.65 eV"}}, "failed": {"barrier for electrons": "an error in a change of 1.63 eV, against a bar of 0.50 and 1.60 for predicting no change"}}, "known_limit": "Against 12 measured cases on GaN and SiC, ten of this method's conduction edges were within about 0.8 eV, as often high as low. MgO's was about 3 eV too low, and that of an oxide of Al and Ti 1.5 eV too high. So a change in the barrier for electrons between insulators was no better than predicting none.", "caveats": ["By our own rule, a cell is partly crystallised if its cations' strongest Bragg peak is over half a perfect crystal's. Glassy ones have 0.15 to 0.4 of it, and some lie between.", "The hybrid's gaps of these glasses can miss those of real films by about 2 eV either way. Silica's is 9.9 eV against a measured 8.9 (Afanas'ev and Stesmans, 2000), and MgO's barriers on GaN are 2.3 eV for holes and 0.1 for electrons, against a measured 1.2 and 2.8 (Supardan and colleagues, 2019)."], "against_photoemission": "This very pair wasn't compared. In the check's La₂O₃ on GaN, the barrier for holes is 0.97 eV below one group's measured value. This design may miss by another amount.", "quench_ps": 13.8, "partly_crystallised": false, "strongest_bragg_peak_of_the_cations": 0.255, "barriers_ev": {"electrons": 1.792, "holes": 0.246}, "r2scan_gap_at_one_k_point_ev": 1.959, "largest_force_left_ev_angstrom": 0.5, "structure_from_learned_potential": {"lattice_angstrom": [[9.567, 5.524, 0.0], [-9.567, 5.524, 0.0], [0.0, 0.0, 47.461]], "sites_fractional": [["Ga", 0.0016, 0.5001, 0.5915], ["Ga", 0.1571, 0.8392, 0.5938], ["Ga", 0.9914, 0.0125, 0.5888], ["Ga", 0.1571, 0.324, 0.5864], ["Ga", 0.3326, 0.6711, 0.5917], ["Ga", 0.3368, 0.1702, 0.592], ["Ga", 0.4976, 0.4962, 0.5828], ["Ga", 0.6649, 0.8285, 0.5902], ["Ga", 0.5078, 0.9996, 0.5934], ["Ga", 0.6747, 0.3341, 0.5952], ["Ga", 0.8307, 0.6621, 0.5918], ["Ga", 0.8443, 0.1607, 0.587], ["N", 0.1649, 0.6729, 0.5792], ["N", 0.3362, 0.0008, 0.58], ["N", 0.1692, 0.1652, 0.5768], ["N", 0.3275, 0.4957, 0.5784], ["N", 0.5001, 0.832, 0.5775], ["N", 0.507, 0.3328, 0.5779], ["N", 0.6647, 0.6618, 0.5768], ["N", 0.8223, 0.9893, 0.5734], ["N", 0.6747, 0.1686, 0.5795], ["N", 0.8345, 0.4985, 0.578], ["N", 0.9916, 0.8387, 0.5785], ["N", 0.0016, 0.3372, 0.5753], ["Ga", 0.1659, 0.668, 0.5373], ["Ga", 0.3336, 0.9989, 0.5377], ["Ga", 0.1674, 0.1654, 0.5353], ["Ga", 0.3316, 0.5007, 0.5352], ["Ga", 0.5006, 0.8342, 0.5366], ["Ga", 0.5016, 0.3309, 0.5359], ["Ga", 0.6692, 0.6686, 0.5353], ["Ga", 0.832, 0.9983, 0.5339], ["Ga", 0.6668, 0.1669, 0.5372], ["Ga", 0.8329, 0.4992, 0.537], ["Ga", 0.9991, 0.8336, 0.5369], ["Ga", 0.9995, 0.3347, 0.5347], ["N", 0.0, 0.5, 0.523], ["N", 0.1667, 0.8333, 0.523], ["N", 0.0, 0.0, 0.523], ["N", 0.1667, 0.3333, 0.523], ["N", 0.3333, 0.6667, 0.523], ["N", 0.3333, 0.1667, 0.523], ["N", 0.5, 0.5, 0.523], ["N", 0.6667, 0.8333, 0.523], ["N", 0.5, 0.0, 0.523], ["N", 0.6667, 0.3333, 0.523], ["N", 0.8333, 0.6667, 0.523], ["N", 0.8333, 0.1667, 0.523], ["Ga", 0.0, 0.5, 0.4817], ["Ga", 0.1667, 0.8333, 0.4817], ["Ga", 0.0, 0.0, 0.4817], ["Ga", 0.1667, 0.3333, 0.4817], ["Ga", 0.3333, 0.6667, 0.4817], ["Ga", 0.3333, 0.1667, 0.4817], ["Ga", 0.5, 0.5, 0.4817], ["Ga", 0.6667, 0.8333, 0.4817], ["Ga", 0.5, 0.0, 0.4817], ["Ga", 0.6667, 0.3333, 0.4817], ["Ga", 0.8333, 0.6667, 0.4817], ["Ga", 0.8333, 0.1667, 0.4817], ["N", 0.1667, 0.6667, 0.4682], ["N", 0.3333, 1.0, 0.4682], ["N", 0.1667, 0.1667, 0.4682], ["N", 0.3333, 0.5, 0.4682], ["N", 0.5, 0.8333, 0.4682], ["N", 0.5, 0.3333, 0.4682], ["N", 0.6667, 0.6667, 0.4682], ["N", 0.8333, 1.0, 0.4682], ["N", 0.6667, 0.1667, 0.4682], ["N", 0.8333, 0.5, 0.4682], ["N", 0.0, 0.8333, 0.4682], ["N", 1.0, 0.3333, 0.4682], ["Ga", 0.1667, 0.6667, 0.427], ["Ga", 0.3333, 1.0, 0.427], ["Ga", 0.1667, 0.1667, 0.427], ["Ga", 0.3333, 0.5, 0.427], ["Ga", 0.5, 0.8333, 0.427], ["Ga", 0.5, 0.3333, 0.427], ["Ga", 0.6667, 0.6667, 0.427], ["Ga", 0.8333, 1.0, 0.427], ["Ga", 0.6667, 0.1667, 0.427], ["Ga", 0.8333, 0.5, 0.427], ["Ga", 0.0, 0.8333, 0.427], ["Ga", 1.0, 0.3333, 0.427], ["N", 0.0, 0.5, 0.4135], ["N", 0.1667, 0.8333, 0.4135], ["N", 0.0, 0.0, 0.4135], ["N", 0.1667, 0.3333, 0.4135], ["N", 0.3333, 0.6667, 0.4135], ["N", 0.3333, 0.1667, 0.4135], ["N", 0.5, 0.5, 0.4135], ["N", 0.6667, 0.8333, 0.4135], ["N", 0.5, 0.0, 0.4135], ["N", 0.6667, 0.3333, 0.4135], ["N", 0.8333, 0.6667, 0.4135], ["N", 0.8333, 0.1667, 0.4135], ["Ga", 0.0, 0.5, 0.3723], ["Ga", 0.1667, 0.8333, 0.3723], ["Ga", 0.0, 0.0, 0.3723], ["Ga", 0.1667, 0.3333, 0.3723], ["Ga", 0.3333, 0.6667, 0.3723], ["Ga", 0.3333, 0.1667, 0.3723], ["Ga", 0.5, 0.5, 0.3723], ["Ga", 0.6667, 0.8333, 0.3723], ["Ga", 0.5, 0.0, 0.3723], ["Ga", 0.6667, 0.3333, 0.3723], ["Ga", 0.8333, 0.6667, 0.3723], ["Ga", 0.8333, 0.1667, 0.3723], ["N", 0.1667, 0.6667, 0.3588], ["N", 0.3333, 1.0, 0.3588], ["N", 0.1667, 0.1667, 0.3588], ["N", 0.3333, 0.5, 0.3588], ["N", 0.5, 0.8333, 0.3588], ["N", 0.5, 0.3333, 0.3588], ["N", 0.6667, 0.6667, 0.3588], ["N", 0.8333, 1.0, 0.3588], ["N", 0.6667, 0.1667, 0.3588], ["N", 0.8333, 0.5, 0.3588], ["N", 0.0, 0.8333, 0.3588], ["N", 1.0, 0.3333, 0.3588], ["H", 0.3333, 1.0, 0.3373], ["H", 0.1667, 0.1667, 0.3373], ["H", 0.3333, 0.5, 0.3373], ["H", 0.5, 0.8333, 0.3373], ["H", 0.6667, 0.6667, 0.3373], ["H", 0.6667, 0.1667, 0.3373], ["H", 0.8333, 0.5, 0.3373], ["H", 0.0, 0.8333, 0.3373], ["H", 1.0, 0.3333, 0.3373], ["Ga", 0.0051, 0.5034, 0.0005], ["Ga", 0.1656, 0.8299, 0.0003], ["Ga", 0.0003, 0.0006, 0.9975], ["Ga", 0.1612, 0.3312, 0.0107], ["Ga", 0.3348, 0.6653, 0.9978], ["Ga", 0.3375, 0.1764, 0.0005], ["Ga", 0.504, 0.5011, 0.9998], ["Ga", 0.6628, 0.8362, 0.9971], ["Ga", 0.4899, 0.9997, 0.9983], ["Ga", 0.6679, 0.3328, 0.9982], ["Ga", 0.8335, 0.668, 0.0075], ["Ga", 0.8267, 0.1603, 0.9978], ["N", 0.1715, 0.6668, 0.0141], ["N", 0.3267, 0.0032, 0.0137], ["N", 0.1639, 0.1644, 0.0144], ["N", 0.3337, 0.4985, 0.0136], ["N", 0.4969, 0.8338, 0.0123], ["N", 0.5064, 0.338, 0.014], ["N", 0.6667, 0.6712, 0.0133], ["N", 0.8327, 0.9979, 0.0123], ["N", 0.6631, 0.1643, 0.0123], ["N", 0.8359, 0.5008, 0.0135], ["N", 0.0004, 0.8358, 0.0136], ["N", 0.9919, 0.3292, 0.014], ["Ga", 0.1683, 0.6672, 0.0547], ["Ga", 0.3333, 0.0004, 0.0546], ["Ga", 0.1664, 0.1631, 0.0559], ["Ga", 0.3362, 0.5032, 0.0556], ["Ga", 0.4999, 0.8341, 0.0537], ["Ga", 0.5013, 0.3338, 0.0547], ["Ga", 0.6653, 0.6682, 0.0552], ["Ga", 0.8331, 0.9995, 0.0536], ["Ga", 0.6657, 0.1657, 0.0538], ["Ga", 0.833, 0.4981, 0.0553], ["Ga", 0.0022, 0.8357, 0.0553], ["Ga", 0.9954, 0.3321, 0.0559], ["N", 0.0, 0.5, 0.0682], ["N", 0.1667, 0.8333, 0.0682], ["N", 0.0, 0.0, 0.0682], ["N", 0.1667, 0.3333, 0.0682], ["N", 0.3333, 0.6667, 0.0682], ["N", 0.3333, 0.1667, 0.0682], ["N", 0.5, 0.5, 0.0682], ["N", 0.6667, 0.8333, 0.0682], ["N", 0.5, 0.0, 0.0682], ["N", 0.6667, 0.3333, 0.0682], ["N", 0.8333, 0.6667, 0.0682], ["N", 0.8333, 0.1667, 0.0682], ["Ga", 0.0, 0.5, 0.1094], ["Ga", 0.1667, 0.8333, 0.1094], ["Ga", 0.0, 0.0, 0.1094], ["Ga", 0.1667, 0.3333, 0.1094], ["Ga", 0.3333, 0.6667, 0.1094], ["Ga", 0.3333, 0.1667, 0.1094], ["Ga", 0.5, 0.5, 0.1094], ["Ga", 0.6667, 0.8333, 0.1094], ["Ga", 0.5, 0.0, 0.1094], ["Ga", 0.6667, 0.3333, 0.1094], ["Ga", 0.8333, 0.6667, 0.1094], ["Ga", 0.8333, 0.1667, 0.1094], ["N", 0.1667, 0.6667, 0.1229], ["N", 0.3333, 1.0, 0.1229], ["N", 0.1667, 0.1667, 0.1229], ["N", 0.3333, 0.5, 0.1229], ["N", 0.5, 0.8333, 0.1229], ["N", 0.5, 0.3333, 0.1229], ["N", 0.6667, 0.6667, 0.1229], ["N", 0.8333, 1.0, 0.1229], ["N", 0.6667, 0.1667, 0.1229], ["N", 0.8333, 0.5, 0.1229], ["N", 0.0, 0.8333, 0.1229], ["N", 1.0, 0.3333, 0.1229], ["Ga", 0.1667, 0.6667, 0.1642], ["Ga", 0.3333, 1.0, 0.1642], ["Ga", 0.1667, 0.1667, 0.1642], ["Ga", 0.3333, 0.5, 0.1642], ["Ga", 0.5, 0.8333, 0.1642], ["Ga", 0.5, 0.3333, 0.1642], ["Ga", 0.6667, 0.6667, 0.1642], ["Ga", 0.8333, 1.0, 0.1642], ["Ga", 0.6667, 0.1667, 0.1642], ["Ga", 0.8333, 0.5, 0.1642], ["Ga", 0.0, 0.8333, 0.1642], ["Ga", 1.0, 0.3333, 0.1642], ["N", 0.0, 0.5, 0.1777], ["N", 0.1667, 0.8333, 0.1777], ["N", 0.0, 0.0, 0.1777], ["N", 0.1667, 0.3333, 0.1777], ["N", 0.3333, 0.6667, 0.1777], ["N", 0.3333, 0.1667, 0.1777], ["N", 0.5, 0.5, 0.1777], ["N", 0.6667, 0.8333, 0.1777], ["N", 0.5, 0.0, 0.1777], ["N", 0.6667, 0.3333, 0.1777], ["N", 0.8333, 0.6667, 0.1777], ["N", 0.8333, 0.1667, 0.1777], ["Ga", 0.0, 0.5, 0.2189], ["Ga", 0.1667, 0.8333, 0.2189], ["Ga", 0.0, 0.0, 0.2189], ["Ga", 0.1667, 0.3333, 0.2189], ["Ga", 0.3333, 0.6667, 0.2189], ["Ga", 0.3333, 0.1667, 0.2189], ["Ga", 0.5, 0.5, 0.2189], ["Ga", 0.6667, 0.8333, 0.2189], ["Ga", 0.5, 0.0, 0.2189], ["Ga", 0.6667, 0.3333, 0.2189], ["Ga", 0.8333, 0.6667, 0.2189], ["Ga", 0.8333, 0.1667, 0.2189], ["N", 0.1667, 0.6667, 0.2324], ["N", 0.3333, 1.0, 0.2324], ["N", 0.1667, 0.1667, 0.2324], ["N", 0.3333, 0.5, 0.2324], ["N", 0.5, 0.8333, 0.2324], ["N", 0.5, 0.3333, 0.2324], ["N", 0.6667, 0.6667, 0.2324], ["N", 0.8333, 1.0, 0.2324], ["N", 0.6667, 0.1667, 0.2324], ["N", 0.8333, 0.5, 0.2324], ["N", 0.0, 0.8333, 0.2324], ["N", 1.0, 0.3333, 0.2324], ["H", 0.3333, 1.0, 0.2539], ["H", 0.1667, 0.1667, 0.2539], ["H", 0.3333, 0.5, 0.2539], ["H", 0.5, 0.8333, 0.2539], ["H", 0.6667, 0.6667, 0.2539], ["H", 0.6667, 0.1667, 0.2539], ["H", 0.8333, 0.5, 0.2539], ["H", 0.0, 0.8333, 0.2539], ["H", 1.0, 0.3333, 0.2539], ["O", 0.7005, 0.6808, 0.9107], ["La", 0.3485, 0.8218, 0.7297], ["O", 0.0128, 0.9321, 0.7995], ["O", 0.0143, 0.0099, 0.959], ["O", 0.544, 0.0509, 0.7362], ["O", 0.144, 0.8031, 0.9624], ["O", 0.8093, 0.0, 0.9016], ["La", 0.7599, 0.8822, 0.7221], ["O", 0.1262, 0.8698, 0.6308], ["O", 0.7231, 0.9942, 0.8414], ["O", 0.528, 0.7826, 0.712], ["O", 0.1001, 0.7242, 0.8256], ["O", 0.7607, 0.952, 0.7725], ["O", 0.9959, 0.4636, 0.6293], ["La", 0.2758, 0.1018, 0.8062], ["Mg", 0.8815, 0.6977, 0.8964], ["Mg", 0.8409, 0.9869, 0.9433], ["La", 0.6548, 0.7902, 0.8725], ["La", 0.7144, 0.4007, 0.7997], ["O", 0.0427, 0.6402, 0.7455], ["O", 0.4441, 0.9974, 0.9612], ["O", 0.5107, 0.5201, 0.9618], ["La", 0.0394, 0.8444, 0.7567], ["O", 0.4092, 0.4816, 0.9102], ["O", 0.9999, 0.9429, 0.715], ["La", 0.2423, 0.8473, 0.8642], ["O", 0.2851, 0.2975, 0.733], ["Mg", 0.1715, 0.327, 0.7598], ["O", 0.5811, 0.7244, 0.814], ["O", 0.0862, 0.8279, 0.9007], ["Mg", 0.5199, 0.6755, 0.9357], ["O", 0.351, 0.7937, 0.7809], ["O", 0.3832, 0.01, 0.9004], ["O", 0.8073, 0.6398, 0.7984], ["La", 0.7744, 0.1817, 0.751], ["La", 0.2407, 0.4025, 0.8727], ["O", 0.2359, 0.5758, 0.7129], ["O", 0.4373, 0.0198, 0.8341], ["Mg", 0.9474, 0.7661, 0.8257], ["O", 0.261, 0.0027, 0.758], ["La", 0.2371, 0.0132, 0.9377], ["O", 0.4801, 0.3017, 0.7857], ["O", 0.3358, 0.8288, 0.68], ["O", 0.1684, 0.2376, 0.7948], ["La", 0.7903, 0.5556, 0.7199], ["La", 0.8872, 0.845, 0.6542], ["O", 0.7214, 0.3568, 0.7493], ["La", 0.4782, 0.1995, 0.8674], ["La", 0.3335, 0.0033, 0.6544], ["O", 0.9182, 0.4759, 0.6876], ["La", 0.1815, 0.6632, 0.9321], ["O", 0.5293, 0.9998, 0.6319], ["O", 0.6854, 0.3398, 0.6343], ["O", 0.3527, 0.6698, 0.6292], ["O", 0.8397, 0.5174, 0.91], ["La", 0.1695, 0.6018, 0.7967], ["O", 0.6732, 0.2015, 0.8976], ["O", 0.3391, 0.6384, 0.9593], ["La", 0.8578, 0.2113, 0.6547], ["O", 0.349, 0.2094, 0.6292], ["Mg", 0.8623, 0.5035, 0.6485], ["O", 0.4741, 0.7787, 0.9031], ["O", 0.2017, 0.0242, 0.8518], ["La", 0.4368, 0.5451, 0.7238], ["Mg", 0.7224, 0.7511, 0.7859], ["O", 0.8247, 0.6405, 0.6302], ["O", 0.8144, 0.2285, 0.7983], ["O", 0.3365, 0.2204, 0.9631], ["Mg", 0.0408, 0.4849, 0.7228], ["O", 0.7026, 0.8289, 0.6275], ["La", 0.4188, 0.4821, 0.8074], ["O", 0.3939, 0.3401, 0.846], ["O", 0.6905, 0.6742, 0.7469], ["O", 0.9591, 0.1398, 0.6165], ["O", 0.7903, 0.0054, 0.678], ["O", 0.3055, 0.5168, 0.7699], ["La", 0.8679, 0.3458, 0.931], ["O", 0.2049, 0.195, 0.9081], ["La", 0.554, 0.9218, 0.8051], ["La", 0.5719, 0.9945, 0.9251], ["O", 0.3396, 0.1625, 0.6873], ["O", 0.6575, 0.8448, 0.9583], ["O", 0.397, 0.5112, 0.6736], ["O", 0.5657, 0.4156, 0.7069], ["O", 0.8226, 0.1464, 0.959], ["La", 0.2537, 0.3618, 0.9436], ["O", 0.8709, 0.7955, 0.8608], ["O", 0.0083, 0.2981, 0.7376], ["O", 0.1105, 0.4405, 0.9092], ["O", 0.6886, 0.318, 0.8438], ["La", 0.807, 0.2088, 0.8604], ["O", 0.0318, 0.4965, 0.963], ["O", 0.6923, 0.3528, 0.9603], ["O", 0.0236, 0.2045, 0.8542], ["La", 0.457, 0.2131, 0.737], ["La", 0.536, 0.8182, 0.6609], ["La", 0.138, 0.1763, 0.6992], ["O", 0.2733, 0.5463, 0.833], ["La", 0.1952, 0.5451, 0.6651], ["O", 0.7549, 0.705, 0.6868], ["La", 0.9411, 0.0971, 0.8089], ["La", 0.0296, 0.0255, 0.8817], ["O", 0.0685, 0.2988, 0.6707], ["La", 0.4995, 0.3872, 0.6605], ["La", 0.6138, 0.4537, 0.9269]]}, "structure_after_r2scan": {"lattice_angstrom": [[9.567, 5.524, 0.0], [-9.567, 5.524, 0.0], [0.0, 0.0, 47.461]], "sites_fractional": [["Ga", 0.0003, 0.5013, 0.5917], ["Ga", 0.1597, 0.8411, 0.5942], ["Ga", 0.9963, 0.0118, 0.5878], ["Ga", 0.1467, 0.315, 0.5906], ["Ga", 0.3319, 0.6712, 0.5915], ["Ga", 0.3355, 0.1729, 0.5918], ["Ga", 0.4948, 0.4964, 0.5838], ["Ga", 0.6679, 0.833, 0.5907], ["Ga", 0.5103, 0.0012, 0.5936], ["Ga", 0.6713, 0.3364, 0.5954], ["Ga", 0.8305, 0.6637, 0.5923], ["Ga", 0.8471, 0.1675, 0.5873], ["N", 0.1643, 0.6741, 0.579], ["N", 0.3383, 0.0033, 0.5801], ["N", 0.1695, 0.1663, 0.576], ["N", 0.3226, 0.4922, 0.5794], ["N", 0.502, 0.8334, 0.5774], ["N", 0.5061, 0.3345, 0.5774], ["N", 0.6637, 0.6635, 0.5774], ["N", 0.827, 0.9954, 0.5742], ["N", 0.6755, 0.1716, 0.5796], ["N", 0.8331, 0.5002, 0.5781], ["N", 0.9929, 0.8379, 0.5784], ["N", 0.0025, 0.3416, 0.575], ["Ga", 0.1655, 0.668, 0.5376], ["Ga", 0.334, 0.9995, 0.5381], ["Ga", 0.1678, 0.1669, 0.5355], ["Ga", 0.3296, 0.4991, 0.5364], ["Ga", 0.5007, 0.8343, 0.5368], ["Ga", 0.5017, 0.3315, 0.5361], ["Ga", 0.6687, 0.6683, 0.5359], ["Ga", 0.8322, 0.9991, 0.5345], ["Ga", 0.6672, 0.1676, 0.5376], ["Ga", 0.8329, 0.4992, 0.5373], ["Ga", 0.9994, 0.8334, 0.537], ["Ga", 0.0006, 0.3354, 0.5351], ["N", 0.0, 0.5, 0.523], ["N", 0.1667, 0.8333, 0.523], ["N", 0.0, 0.0, 0.523], ["N", 0.1667, 0.3333, 0.523], ["N", 0.3333, 0.6667, 0.523], ["N", 0.3333, 0.1667, 0.523], ["N", 0.5, 0.5, 0.523], ["N", 0.6667, 0.8333, 0.523], ["N", 0.5, 0.0, 0.523], ["N", 0.6667, 0.3333, 0.523], ["N", 0.8333, 0.6667, 0.523], ["N", 0.8333, 0.1667, 0.523], ["Ga", 0.0, 0.5, 0.4817], ["Ga", 0.1667, 0.8333, 0.4817], ["Ga", 0.0, 0.0, 0.4817], ["Ga", 0.1667, 0.3333, 0.4817], ["Ga", 0.3333, 0.6667, 0.4817], ["Ga", 0.3333, 0.1667, 0.4817], ["Ga", 0.5, 0.5, 0.4817], ["Ga", 0.6667, 0.8333, 0.4817], ["Ga", 0.5, 0.0, 0.4817], ["Ga", 0.6667, 0.3333, 0.4817], ["Ga", 0.8333, 0.6667, 0.4817], ["Ga", 0.8333, 0.1667, 0.4817], ["N", 0.1667, 0.6667, 0.4682], ["N", 0.3333, 1.0, 0.4682], ["N", 0.1667, 0.1667, 0.4682], ["N", 0.3333, 0.5, 0.4682], ["N", 0.5, 0.8333, 0.4682], ["N", 0.5, 0.3333, 0.4682], ["N", 0.6667, 0.6667, 0.4682], ["N", 0.8333, 1.0, 0.4682], ["N", 0.6667, 0.1667, 0.4682], ["N", 0.8333, 0.5, 0.4682], ["N", 0.0, 0.8333, 0.4682], ["N", 1.0, 0.3333, 0.4682], ["Ga", 0.1667, 0.6667, 0.427], ["Ga", 0.3333, 1.0, 0.427], ["Ga", 0.1667, 0.1667, 0.427], ["Ga", 0.3333, 0.5, 0.427], ["Ga", 0.5, 0.8333, 0.427], ["Ga", 0.5, 0.3333, 0.427], ["Ga", 0.6667, 0.6667, 0.427], ["Ga", 0.8333, 1.0, 0.427], ["Ga", 0.6667, 0.1667, 0.427], ["Ga", 0.8333, 0.5, 0.427], ["Ga", 0.0, 0.8333, 0.427], ["Ga", 1.0, 0.3333, 0.427], ["N", 0.0, 0.5, 0.4135], ["N", 0.1667, 0.8333, 0.4135], ["N", 0.0, 0.0, 0.4135], ["N", 0.1667, 0.3333, 0.4135], ["N", 0.3333, 0.6667, 0.4135], ["N", 0.3333, 0.1667, 0.4135], ["N", 0.5, 0.5, 0.4135], ["N", 0.6667, 0.8333, 0.4135], ["N", 0.5, 0.0, 0.4135], ["N", 0.6667, 0.3333, 0.4135], ["N", 0.8333, 0.6667, 0.4135], ["N", 0.8333, 0.1667, 0.4135], ["Ga", 0.0, 0.5, 0.3723], ["Ga", 0.1667, 0.8333, 0.3723], ["Ga", 0.0, 0.0, 0.3723], ["Ga", 0.1667, 0.3333, 0.3723], ["Ga", 0.3333, 0.6667, 0.3723], ["Ga", 0.3333, 0.1667, 0.3723], ["Ga", 0.5, 0.5, 0.3723], ["Ga", 0.6667, 0.8333, 0.3723], ["Ga", 0.5, 0.0, 0.3723], ["Ga", 0.6667, 0.3333, 0.3723], ["Ga", 0.8333, 0.6667, 0.3723], ["Ga", 0.8333, 0.1667, 0.3723], ["N", 0.1667, 0.6667, 0.3588], ["N", 0.3333, 1.0, 0.3588], ["N", 0.1667, 0.1667, 0.3588], ["N", 0.3333, 0.5, 0.3588], ["N", 0.5, 0.8333, 0.3588], ["N", 0.5, 0.3333, 0.3588], ["N", 0.6667, 0.6667, 0.3588], ["N", 0.8333, 1.0, 0.3588], ["N", 0.6667, 0.1667, 0.3588], ["N", 0.8333, 0.5, 0.3588], ["N", 0.0, 0.8333, 0.3588], ["N", 1.0, 0.3333, 0.3588], ["H", 0.3333, 1.0, 0.3373], ["H", 0.1667, 0.1667, 0.3373], ["H", 0.3333, 0.5, 0.3373], ["H", 0.5, 0.8333, 0.3373], ["H", 0.6667, 0.6667, 0.3373], ["H", 0.6667, 0.1667, 0.3373], ["H", 0.8333, 0.5, 0.3373], ["H", 0.0, 0.8333, 0.3373], ["H", 1.0, 0.3333, 0.3373], ["Ga", 0.0062, 0.5021, 0.0001], ["Ga", 0.1663, 0.8295, 0.0007], ["Ga", 0.0013, 0.9998, 0.9984], ["Ga", 0.1632, 0.3315, 0.009], ["Ga", 0.3378, 0.6645, 0.9974], ["Ga", 0.3385, 0.1744, 0.0], ["Ga", 0.5061, 0.4998, 0.9984], ["Ga", 0.6663, 0.838, 0.9982], ["Ga", 0.4908, 0.9969, 0.9982], ["Ga", 0.6711, 0.3319, 0.998], ["Ga", 0.8357, 0.6681, 0.0069], ["Ga", 0.8291, 0.1612, 0.9979], ["N", 0.1736, 0.666, 0.0139], ["N", 0.3287, 0.0026, 0.0138], ["N", 0.1661, 0.1651, 0.0144], ["N", 0.3365, 0.4974, 0.0133], ["N", 0.4985, 0.8327, 0.0128], ["N", 0.5082, 0.3372, 0.0134], ["N", 0.6678, 0.6698, 0.0132], ["N", 0.8351, 0.9995, 0.0131], ["N", 0.6638, 0.1626, 0.0124], ["N", 0.8379, 0.5012, 0.0136], ["N", 0.0013, 0.8353, 0.0144], ["N", 0.9942, 0.3288, 0.0143], ["Ga", 0.1686, 0.6669, 0.0543], ["Ga", 0.3335, 0.0006, 0.0543], ["Ga", 0.1666, 0.1639, 0.0554], ["Ga", 0.3361, 0.5026, 0.0549], ["Ga", 0.4996, 0.8339, 0.0536], ["Ga", 0.5016, 0.3339, 0.0541], ["Ga", 0.6654, 0.6678, 0.0547], ["Ga", 0.8333, 0.9999, 0.0538], ["Ga", 0.6656, 0.1654, 0.0535], ["Ga", 0.8333, 0.4982, 0.055], ["Ga", 0.0019, 0.8354, 0.0553], ["Ga", 0.9963, 0.332, 0.0554], ["N", 0.0, 0.5, 0.0682], ["N", 0.1667, 0.8333, 0.0682], ["N", 0.0, 0.0, 0.0682], ["N", 0.1667, 0.3333, 0.0682], ["N", 0.3333, 0.6667, 0.0682], ["N", 0.3333, 0.1667, 0.0682], ["N", 0.5, 0.5, 0.0682], ["N", 0.6667, 0.8333, 0.0682], ["N", 0.5, 0.0, 0.0682], ["N", 0.6667, 0.3333, 0.0682], ["N", 0.8333, 0.6667, 0.0682], ["N", 0.8333, 0.1667, 0.0682], ["Ga", 0.0, 0.5, 0.1094], ["Ga", 0.1667, 0.8333, 0.1094], ["Ga", 0.0, 0.0, 0.1094], ["Ga", 0.1667, 0.3333, 0.1094], ["Ga", 0.3333, 0.6667, 0.1094], ["Ga", 0.3333, 0.1667, 0.1094], ["Ga", 0.5, 0.5, 0.1094], ["Ga", 0.6667, 0.8333, 0.1094], ["Ga", 0.5, 0.0, 0.1094], ["Ga", 0.6667, 0.3333, 0.1094], ["Ga", 0.8333, 0.6667, 0.1094], ["Ga", 0.8333, 0.1667, 0.1094], ["N", 0.1667, 0.6667, 0.1229], ["N", 0.3333, 1.0, 0.1229], ["N", 0.1667, 0.1667, 0.1229], ["N", 0.3333, 0.5, 0.1229], ["N", 0.5, 0.8333, 0.1229], ["N", 0.5, 0.3333, 0.1229], ["N", 0.6667, 0.6667, 0.1229], ["N", 0.8333, 1.0, 0.1229], ["N", 0.6667, 0.1667, 0.1229], ["N", 0.8333, 0.5, 0.1229], ["N", 0.0, 0.8333, 0.1229], ["N", 1.0, 0.3333, 0.1229], ["Ga", 0.1667, 0.6667, 0.1642], ["Ga", 0.3333, 1.0, 0.1642], ["Ga", 0.1667, 0.1667, 0.1642], ["Ga", 0.3333, 0.5, 0.1642], ["Ga", 0.5, 0.8333, 0.1642], ["Ga", 0.5, 0.3333, 0.1642], ["Ga", 0.6667, 0.6667, 0.1642], ["Ga", 0.8333, 1.0, 0.1642], ["Ga", 0.6667, 0.1667, 0.1642], ["Ga", 0.8333, 0.5, 0.1642], ["Ga", 0.0, 0.8333, 0.1642], ["Ga", 1.0, 0.3333, 0.1642], ["N", 0.0, 0.5, 0.1777], ["N", 0.1667, 0.8333, 0.1777], ["N", 0.0, 0.0, 0.1777], ["N", 0.1667, 0.3333, 0.1777], ["N", 0.3333, 0.6667, 0.1777], ["N", 0.3333, 0.1667, 0.1777], ["N", 0.5, 0.5, 0.1777], ["N", 0.6667, 0.8333, 0.1777], ["N", 0.5, 0.0, 0.1777], ["N", 0.6667, 0.3333, 0.1777], ["N", 0.8333, 0.6667, 0.1777], ["N", 0.8333, 0.1667, 0.1777], ["Ga", 0.0, 0.5, 0.2189], ["Ga", 0.1667, 0.8333, 0.2189], ["Ga", 0.0, 0.0, 0.2189], ["Ga", 0.1667, 0.3333, 0.2189], ["Ga", 0.3333, 0.6667, 0.2189], ["Ga", 0.3333, 0.1667, 0.2189], ["Ga", 0.5, 0.5, 0.2189], ["Ga", 0.6667, 0.8333, 0.2189], ["Ga", 0.5, 0.0, 0.2189], ["Ga", 0.6667, 0.3333, 0.2189], ["Ga", 0.8333, 0.6667, 0.2189], ["Ga", 0.8333, 0.1667, 0.2189], ["N", 0.1667, 0.6667, 0.2324], ["N", 0.3333, 1.0, 0.2324], ["N", 0.1667, 0.1667, 0.2324], ["N", 0.3333, 0.5, 0.2324], ["N", 0.5, 0.8333, 0.2324], ["N", 0.5, 0.3333, 0.2324], ["N", 0.6667, 0.6667, 0.2324], ["N", 0.8333, 1.0, 0.2324], ["N", 0.6667, 0.1667, 0.2324], ["N", 0.8333, 0.5, 0.2324], ["N", 0.0, 0.8333, 0.2324], ["N", 1.0, 0.3333, 0.2324], ["H", 0.3333, 1.0, 0.2539], ["H", 0.1667, 0.1667, 0.2539], ["H", 0.3333, 0.5, 0.2539], ["H", 0.5, 0.8333, 0.2539], ["H", 0.6667, 0.6667, 0.2539], ["H", 0.6667, 0.1667, 0.2539], ["H", 0.8333, 0.5, 0.2539], ["H", 0.0, 0.8333, 0.2539], ["H", 1.0, 0.3333, 0.2539], ["O", 0.7238, 0.6906, 0.9127], ["La", 0.3583, 0.8518, 0.7284], ["O", 0.0147, 0.9723, 0.8044], ["O", 0.0124, 0.0028, 0.9603], ["O", 0.5464, 0.0843, 0.729], ["O", 0.1336, 0.7991, 0.9635], ["O", 0.8164, 0.0063, 0.9028], ["La", 0.7675, 0.9027, 0.7243], ["O", 0.1354, 0.88, 0.6309], ["O", 0.748, 0.998, 0.8407], ["O", 0.537, 0.809, 0.7109], ["O", 0.1289, 0.7779, 0.8206], ["O", 0.7507, 0.969, 0.7741], ["O", 0.9881, 0.4647, 0.6296], ["La", 0.2717, 0.1377, 0.8071], ["Mg", 0.9126, 0.714, 0.8983], ["Mg", 0.8457, 0.9877, 0.9435], ["La", 0.6706, 0.792, 0.874], ["La", 0.7112, 0.4313, 0.8008], ["O", 0.045, 0.6567, 0.747], ["O", 0.4413, 0.9834, 0.9614], ["O", 0.5218, 0.5196, 0.9602], ["La", 0.0499, 0.8606, 0.7629], ["O", 0.4254, 0.4523, 0.9034], ["O", 0.0022, 0.9516, 0.7221], ["La", 0.2697, 0.8675, 0.8631], ["O", 0.2756, 0.3164, 0.7301], ["Mg", 0.1681, 0.3518, 0.7575], ["O", 0.5974, 0.7197, 0.8174], ["O", 0.1172, 0.8081, 0.9016], ["Mg", 0.5384, 0.6875, 0.9375], ["O", 0.3653, 0.8215, 0.7773], ["O", 0.3905, 0.0296, 0.9016], ["O", 0.8435, 0.6787, 0.7967], ["La", 0.7571, 0.1975, 0.753], ["La", 0.2348, 0.4389, 0.8689], ["O", 0.2345, 0.5957, 0.7128], ["O", 0.4935, 0.0309, 0.8418], ["Mg", 0.9666, 0.8007, 0.8273], ["O", 0.2715, 0.0335, 0.7607], ["La", 0.2234, 0.0057, 0.9365], ["O", 0.4793, 0.3376, 0.785], ["O", 0.334, 0.8371, 0.6777], ["O", 0.1666, 0.2694, 0.7932], ["La", 0.792, 0.5779, 0.7218], ["La", 0.897, 0.8563, 0.6548], ["O", 0.7143, 0.3779, 0.7504], ["La", 0.4406, 0.2298, 0.8735], ["La", 0.3483, 0.0196, 0.6535], ["O", 0.9192, 0.4921, 0.6879], ["La", 0.18, 0.6651, 0.9329], ["O", 0.5378, 0.0074, 0.6317], ["O", 0.6712, 0.3487, 0.6343], ["O", 0.3488, 0.6808, 0.6288], ["O", 0.8795, 0.536, 0.9135], ["La", 0.1724, 0.6336, 0.7932], ["O", 0.6768, 0.2307, 0.8996], ["O", 0.3486, 0.6379, 0.9594], ["La", 0.8764, 0.2266, 0.6574], ["O", 0.3405, 0.2198, 0.6284], ["Mg", 0.853, 0.5046, 0.6489], ["O", 0.491, 0.7819, 0.9038], ["O", 0.2304, 0.0492, 0.8532], ["La", 0.4384, 0.5682, 0.7234], ["Mg", 0.7367, 0.7736, 0.7876], ["O", 0.8287, 0.6496, 0.6306], ["O", 0.7868, 0.2533, 0.8011], ["O", 0.3336, 0.2131, 0.9629], ["Mg", 0.0389, 0.5027, 0.7237], ["O", 0.7154, 0.8484, 0.6276], ["La", 0.4122, 0.499, 0.8056], ["O", 0.3444, 0.3373, 0.8428], ["O", 0.6876, 0.6923, 0.7485], ["O", 0.9851, 0.1672, 0.6157], ["O", 0.8491, 0.0354, 0.6796], ["O", 0.3082, 0.5407, 0.7679], ["La", 0.8874, 0.34, 0.9289], ["O", 0.1952, 0.1771, 0.907], ["La", 0.5481, 0.9038, 0.8095], ["La", 0.573, 0.0059, 0.9241], ["O", 0.3403, 0.1724, 0.6867], ["O", 0.6663, 0.8507, 0.96], ["O", 0.4186, 0.5556, 0.6719], ["O", 0.5667, 0.4403, 0.7064], ["O", 0.8291, 0.1486, 0.9594], ["La", 0.2775, 0.3689, 0.9393], ["O", 0.8983, 0.8149, 0.8643], ["O", 0.9918, 0.3208, 0.7416], ["O", 0.134, 0.4455, 0.9113], ["O", 0.644, 0.3479, 0.845], ["La", 0.7405, 0.2029, 0.8552], ["O", 0.0357, 0.4869, 0.9635], ["O", 0.7048, 0.3519, 0.9606], ["O", 0.0112, 0.2527, 0.8532], ["La", 0.4543, 0.2368, 0.7372], ["La", 0.5353, 0.8139, 0.6605], ["La", 0.1307, 0.1692, 0.6989], ["O", 0.2895, 0.6066, 0.8323], ["La", 0.1918, 0.5712, 0.6659], ["O", 0.7652, 0.7315, 0.6883], ["La", 0.9377, 0.1373, 0.8078], ["La", 0.021, 0.0629, 0.8759], ["O", 0.0851, 0.3236, 0.6728], ["La", 0.4894, 0.3971, 0.6613], ["La", 0.6487, 0.4626, 0.9264]]}, "definitions": "The barrier for holes is the channel's valence edge less the insulator's, and that for electrons is the insulator's conduction edge less the channel's. By our own rule, the glass's valence edge passes over one filled level for every 20 anions, which in oxides usually puts it 0.2 to 0.7 eV under the highest, and with nitrogen can put it further. Its conduction edge passes over up to as many empty levels that are spread over fewer than ten atoms.", "run_times": ["r²SCAN and HSE06 on the channel's crystal (4 atoms): 11 s on 16 vCPUs (Intel Xeon).", "melt, quench and vibrations of the glass with PET-MAD, 6 runs (96 atoms): 672 to 782 s each on 4 vCPUs (Intel Xeon).", "r²SCAN relaxation of the glass in the DFT code, 6 runs (96 atoms): 94 to 1,003 s each on 16 vCPUs (AMD EPYC).", "levels of the glass in the DFT code, once with HSE06 and twice with dielectric-dependent PBE0, 6 runs (96 atoms): 298 to 543 s each on 16 vCPUs (AMD EPYC, Intel Xeon).", "melt and quench of the insulator on the channel with PET-MAD, 10 runs (273 atoms): 1,064 to 3,438 s each on 16 vCPUs (AMD EPYC).", "r²SCAN relaxation of the stack in the DFT code, 10 runs (363 atoms): 436 to 802 s each on 16 vCPUs (AMD EPYC, Intel Xeon)."]}